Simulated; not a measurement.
{"formula": "KBH4", "space_group": "P4_2/nmc", "property": "relaxed structure and ground state", "method": {"name": "r²SCANh", "program": "dft", "in_general": "The crystal is relaxed with density functional theory in a plane-wave PAW code, using r²SCANh, a hybrid of r²SCAN with a tenth of exact exchange, with spin. DFT starts from a learned potential's guess (PET-MAD or PET-OMat) where that lies near the starting structure, and from the starting structure too where the guess goes far. A few collinear magnetic orders are tried wherever a moment survives, and the relaxation keeps the starting symmetry unless such an order lowers it. All this is at 0 K, for perfectly ordered crystals, without zero-point energy, spin–orbit coupling, a Hubbard U or long-range dispersion forces. Here r²SCAN relaxes each crystal first and searches its magnetic orders. r²SCANh then relaxes it again on a coarser k-mesh, and its energy is corrected to the usual mesh by the change that r²SCAN shows between the two. That leaves an error of about 2 meV per atom in an insulator, and up to 20 in a metal. Where both functionals give a crystal no moments and a gap of over 0.15 eV, and r²SCAN shows that the coarser mesh displaces its structure, that is corrected in the same way.", "caveats": ["At room temperature it is cubic, with its BH₄ ions oriented at random. This is the ordered tetragonal form that it takes when cold."]}, "values": {"volume_Å3_per_atom": 11.93, "density_g_per_cm3": 1.25, "formation_energy_eV_per_atom": -0.458, "band_gap_eV": 7.28, "least_direct_gap_eV": 7.3, "magnetic_order": "none"}, "structure": {"origin_choice": 2, "cell": {"a": 4.675, "c": 6.553}, "sites": [["K", "2a", 0.75, 0.25, 0.75], ["B", "2b", 0.75, 0.25, 0.25], ["H", "8g", 0.25, 0.5364, 0.6424]], "relaxed_in": "r²SCANh", "starting_structure": "a measured one, of the deuterated compound, from the Crystallography Open Database", "before_relaxation": {"space_group": "P4_2/nmc", "origin_choice": 2, "cell": {"a": 4.684, "c": 6.571}, "sites": [["K", "2a", 0.75, 0.25, 0.75], ["B", "2b", 0.75, 0.25, 0.25], ["H", "8g", 0.25, 0.54, 0.644]]}}, "measured": ["Measured at an unlisted temperature: a = 4.684 Å and c = 6.571 Å (Renaudin et al., Journal of Alloys and Compounds 375, 98, 2004; COD 1533050). That crystal had deuterium in place of hydrogen. The relaxed volume is 0.7% smaller. In the measured cell, the relaxed fractional coordinates put every atom within 0.02 Å of its measured place."], "notes_on_the_results": {"notes": ["Relaxed KBH₄: space group P4_2/nmc, 12 atoms in the primitive cell, 11.93 Å³ per atom, 1.25 g/cm³", "Neighbours: K has 12 H (4 at 2.76 and 8 at 2.78 Å). B has 4 H at 1.22 Å. H has 1 B at 1.22 Å and 3 K (1 at 2.76 and 2 at 2.78 Å).", "Formation energy: −0.458 eV per atom, from bcc K (space group Im-3m), α-rhombohedral B (space group R-3m) and H₂ molecules.", "Magnetism: no moments.", "r²SCAN had relaxed the crystal to 11.95 Å³ per atom.", "Band gap (r²SCANh): 7.28 eV, indirect, from Γ to M. The least direct gap is 7.30 eV, at a point near k = (0, 0, 0.17). On this structure r²SCAN's gap is 6.55 eV, and its least direct gap is 6.57 eV. Here k is in the reciprocal axes of the conventional cell."]}, "run_times": {"this_calculation": ["r²SCAN single point, 4 runs (12 atoms): from 2 s (32 k-points) to 4 s (256 k-points) on 4 vCPUs (AMD EPYC), summing to 14 s.", "r²SCAN relaxation (12 atoms, 64 k-points, 5 steps): 4 s on 4 vCPUs (AMD EPYC).", "r²SCANh relaxation (12 atoms, 32 k-points, 4 steps): 10 s on 16 vCPUs (Intel Xeon).", "r²SCAN single point with band energies, 3 runs (12 atoms, 64 k-points): from 3 s (bands at 20 k-points) to 4 s (bands at 66 k-points) on 4 vCPUs (AMD EPYC), summing to 10 s.", "r²SCANh single point with band energies (12 atoms, 32 k-points, bands at 2 k-points): 15 s on 16 vCPUs (Intel Xeon).", "Together these used 8.5 vCPU-minutes."]}}